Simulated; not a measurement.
{"formula": "C22H18N4O2", "space_group": "P-1", "property": "effective masses", "method": {"name": "r²SCAN+rVV10 without spin–orbit coupling or phonons, as the bare bands' conductivity masses, averaged over each edge's carriers at 300 K", "program": "The DFT code and BoltzTraP2 26.3.1"}, "notes": ["A carrier's mass is the harmonic mean over directions.", "The distance to the next band is the least at one k-point, among the states within 0.1 eV of the edge.", "A density-of-states mass gives the effective density of states at 300 K, and can lie under the conductivity mass where a band isn't parabolic.", "Values are capped at 50 mₑ. A heavier mass is only rough, and the interpolation's noise can make it far too light.", "Coordinates of k are in the reciprocal axes of the conventional cell."], "caution": "The crystal's structure or ground state is in some doubt; see the notes after the results.", "values": {"electron_mass_mₑ": 3.3, "electron_masses_by_direction_mₑ": {"at 23° from [101]": 2.0, "at 8° from the normal to the ac plane": 4.0, "at 7° from [10−1]": 6.2}, "electron_density_of_states_mass_mₑ": 2.9, "effective_density_of_conduction_states_at_300_K_per_cm3": 1.3e+20, "conduction_bottom_at": "zone-boundary point k = (0.5, 0, 0.5)", "distance_to_the_next_conduction_band_eV": 0.28, "hole_mass_mₑ": 32, "hole_masses_by_direction_mₑ": {"at 24° from [1−11]": 16, "at 8° from [11−1]": 44, "at 19° from [1−1−1]": "over 50"}, "hole_density_of_states_mass_mₑ": 13, "effective_density_of_valence_states_at_300_K_per_cm3": 1.2e+21, "valence_top_at": "Γ", "distance_to_the_next_valence_band_eV": 1.13}, "structure": {"cell": {"a": 6.983, "b": 7.087, "c": 9.032, "alpha": 71.19, "beta": 87.95, "gamma": 85.11}, "sites": [["C", "2i", -0.0014, 0.3201, 0.2385], ["C", "2i", 0.0596, 0.2585, 0.3953], ["C", "2i", 0.0729, 0.7187, 0.4867], ["C", "2i", 0.1614, 0.153, 0.6969], ["C", "2i", 0.1879, 0.6062, 0.798], ["C", "2i", 0.264, 0.6434, 0.5273], ["C", "2i", 0.2895, 0.1224, 0.5802], ["C", "2i", 0.3206, 0.5902, 0.6803], ["C", "2i", 0.3678, 0.0068, 0.1165], ["C", "2i", 0.389, 0.837, 0.069], ["C", "2i", 0.4766, 0.1685, 0.048], ["H", "2i", 0.1014, 0.3067, 0.1491], ["H", "2i", 0.2084, 0.1128, 0.8173], ["H", "2i", 0.1822, 0.711, 0.2032], ["H", "2i", 0.234, 0.5636, 0.9183], ["H", "2i", 0.2675, 0.0117, 0.2097], ["H", "2i", 0.3634, 0.6305, 0.4353], ["H", "2i", 0.4332, 0.0522, 0.6125], ["H", "2i", 0.4682, 0.5359, 0.7123], ["H", "2i", 0.4588, 0.2982, 0.0876], ["O", "2i", 0.2832, 0.6774, 0.1326], ["N", "2i", 0.0158, 0.7695, 0.3355], ["N", "2i", 0.242, 0.1765, 0.4322]], "relaxed_in": "r²SCAN+rVV10", "starting_structure": "a measured one from the Crystallography Open Database"}, "ground_state": {"method": "r²SCAN+rVV10", "program": "dft", "energy_above_hull_meV_per_atom": 214, "magnetic_order": "none"}, "notes_on_the_results": {"notes": ["Holes, whose edge lies at Γ: 15.9 mₑ at 24° from [1−11], 44.0 at 8° from [11−1] and 120 at 19° from [1−1−1], with a harmonic mean of 31.9. Their density-of-states mass, with all bands and valleys, is 13.3 mₑ. At the edge's own wavevector, the next band lies 1.21 eV lower. Among the states within 0.1 eV of the edge, that vertical distance falls to about 1.13 eV.", "The remaining notes are on the crystal's structure and ground state.", "Its volume ends 5% smaller than in the measured structure from which it began. The calculation leaves out thermal and zero-point expansion.", "In our tests on crystals of molecules, so narrow a gap in r²SCAN+rVV10 was typically 25 to 40% narrower than HSE06's, which may itself be too narrow."], "on_the_method": {"known_error": "We have no test on crystals of molecules or on bands as narrow as its electrons' and holes', whose masses depend strongly on the functional, and whose real carriers often hop as small polarons."}}, "run_times": {"this_property": ["r²SCAN+rVV10 single point with band energies, 5 runs (46 atoms, 24 k-points): from 7 s (bands at 7 k-points) to 31 s (bands at 320 k-points) on 16 vCPUs (AMD EPYC), summing to 91 s.", "BoltzTraP2, band interpolation and Boltzmann transport (46 atoms, 3 bands, 337 irreducible k-points): 4 s on 4 vCPUs (AMD EPYC).", "Together these used 25 vCPU-minutes."]}}